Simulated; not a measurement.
{"formula": "CaCoRuP2", "space_group": "I-4m2", "property": "plasma frequency and Fermi velocity", "method": {"name": "r²SCAN", "program": "The DFT code and BoltzTraP2 26.3.1", "known_error": "In our tests on 28 metals, its plasma frequencies missed the measured ones by 13% in the median and were mostly too high, most of all in the magnets Fe and FeSn, at 1.7 and 2.6 times the measured."}, "notes": ["BoltzTraP2 interpolated the bands from 244 irreducible k-points. The sums over the Fermi surface are at 300 K, without spin–orbit coupling. The plasma frequency is Drude's, unscreened. All electrons are taken to have one mean free path λ, which isn't calculated. Correlations that make electrons heavier are left out.", "The remaining notes are on the crystal's structure and ground state.", "r²SCAN puts the magnetic metals Cr, Fe and Co too low in energy beside many of their compounds, so one that has been made can seem unstable, most of all where that element is among its competing phases."], "structure": {"cell": {"a": 3.828, "c": 10.902}, "sites": [["Ca", "2a", 0, 0, 0], ["Co", "2c", 0, 0.5, 0.25], ["Ru", "2d", 0, 0.5, 0.75], ["P", "4e", 0, 0, 0.36]], "relaxed_in": "r²SCAN", "starting_structure": "a calculated one from the Open Quantum Materials Database"}, "values": {"plasma_frequency_eV": 4.22, "rms_fermi_velocity_1e5_m_per_s": 5.38, "resistivity_times_mean_free_path_1e-16_ohm_m2": 15.6, "lowest_plasma_frequency_eV": 4.17, "highest_plasma_frequency_eV": 4.24, "resistivity_times_mean_free_path_along_best_axis_1e-16_ohm_m2": 15.4, "resistivity_times_mean_free_path_along_worst_axis_1e-16_ohm_m2": 16.0}, "ground_state": {"method": "r²SCAN", "program": "dft", "energy_above_hull_meV_per_atom": 39, "magnetic_order": "none"}, "notes_on_the_results": {"notes": ["The plasma frequency is 4.24 eV in the ab plane and 4.17 along c, with a root mean square of 4.22. On their own k-mesh, these sums have 0.37 states per eV and atom at the Fermi level.", "The resistivity times λ is 15.4 × 10⁻¹⁶ Ω m² in the ab plane and 16.0 along c, with a harmonic mean of 15.6."]}, "run_times": {"this_property": ["r²SCAN single point with band energies, 3 runs (5 atoms, 576 k-points): from 12 s (bands at 89 k-points) to 21 s (bands at 320 k-points) on 4 vCPUs (AMD EPYC), summing to 52 s.", "BoltzTraP2, band interpolation and Boltzmann transport, 2 runs (5 atoms, 5 bands): 7 s (89 irreducible k-points) and 8 s (244 irreducible k-points) on 4 vCPUs (AMD EPYC).", "Together these used 4.5 vCPU-minutes."]}}